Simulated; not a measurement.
{"formula": "Rb(HF)(H2PO4)", "space_group": "Pna2_1", "property": "large polarons", "method": {"name": "r²SCAN, by Fröhlich's model and Feynman's solution of it, from the band masses, the Born charges and the vibrations at Γ", "program": "dft", "known_error": "In our tests on six simple semiconductors and halides, the electrons' coupling lay within 20% of the value that follows from measurements in five (listed by Devreese, arXiv:cond-mat/0004497) and was half of it in CuCl (whose measured phonon we took from memory), and holes, edges of d or f bands and compounds of Pb, Bi or Po weren't tested."}, "notes": ["Masses are in electron masses, at the polar phonons' energy from each band edge, and α is the Fröhlich coupling. The model leaves out short-range forces, which can trap a carrier whatever its α.", "Here k is in the reciprocal vectors of the cell that is given.", "The remaining notes are on the crystal's structure and ground state.", "The gap in r²SCAN is typically 20 to 30% too narrow, by our tests."], "caution": "Some of these results are doubtful; see the notes after them.", "structure": {"cell": {"a": 9.032, "b": 4.628, "c": 11.954}, "sites": [["Rb", "4a", 0.1544, 0.1307, 0], ["H", "4a", 0.1025, 0.8644, 0.2923], ["H", "4a", 0.1027, 0.2493, 0.595], ["H", "4a", 0.214, 0.6801, 0.7909], ["P", "4a", 0.0222, 0.4221, 0.2552], ["O", "4a", 0.0249, 0.4695, 0.6421], ["O", "4a", 0.0988, 0.6645, 0.3273], ["O", "4a", 0.1135, 0.673, 0.8292], ["O", "4a", 0.1287, 0.1684, 0.2474], ["F", "4a", 0.1579, 0.0996, 0.5492]], "relaxed_in": "r²SCAN", "starting_structure": "a measured one from the Crystallography Open Database"}, "values": {"electron_frohlich_coupling": 4.16, "electron_polaron_binding_meV": 232, "electron_polaron_mass_m_e": 1.4, "hole_frohlich_coupling": 25.4, "hole_polaron_binding_meV": null, "hole_polaron_mass_m_e": null, "mean_longitudinal_polar_phonon_meV": 53}, "ground_state": {"method": "r²SCAN", "program": "dft", "energy_above_hull_meV_per_atom": 0, "magnetic_order": "none"}, "notes_on_the_results": {"notes": ["ε∞ is 2.15 and ε₀ is 5.88, and 1/ε∞ − 1/ε₀, as a mean over directions, is 0.293. The longitudinal polar modes that screen most lie between 13 and 337 meV. One mean stands for them only roughly.", "Electrons, at Γ: the conductivity mass is 0.52, and α uses ⟨√m⟩² = 0.52. Summed over the polar modes, α is 4.16, and with a mean phonon of 52 meV the length √(ħ/2mω) is 11.8 Å. The polaron is bound by 232 meV, and its mass is 1.4.", "Holes, at the zone-boundary point k = (0, 0.5, 0): the conductivity mass is 13, and α uses ⟨√m⟩² = 19, over 2 bands. Summed over the polar modes, α is 25.43, and with a mean phonon of 51 meV the length √(ħ/2mω) is 2.0 Å. The polaron is bound by 3620 meV, and its mass is 130000. The bands' mixing, which is left out, would make the polaron heavier. By direction and band, the masses run from about 9.5 to 85 or more, so one mass stands for them only roughly. The polaron's binding and mass count as no value, since so strongly coupled a carrier may well trap itself and hop, which a large polaron's model doesn't describe."]}, "run_times": {"this_property": ["r²SCAN DFPT Γ-point phonons, permittivity and Born charges with their ground state (40 atoms, 24 k-points, further k-points of its own for the field's response): 2.4 min on 16 vCPUs (Intel Xeon).", "r²SCAN single point with band energies, 2 runs (40 atoms, 24 k-points, bands at 56 k-points): 35 to 49 s each on 16 vCPUs (Intel Xeon).", "Together these used 60 vCPU-minutes."]}}